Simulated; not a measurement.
{"formula": "Ca4Ni2Ga3", "space_group": "C2/m", "property": "plasma frequency and Fermi velocity", "method": {"name": "r²SCAN", "program": "The DFT code and BoltzTraP2 26.3.1", "known_error": "In our tests on 28 metals, its plasma frequencies missed the measured ones by 13% in the median and were mostly too high, most of all in the magnets Fe and FeSn, at 1.7 and 2.6 times the measured."}, "notes": ["The sums over the Fermi surface are at 300 K, without spin–orbit coupling. The plasma frequency is Drude's, unscreened. All electrons are taken to have one mean free path λ, which isn't calculated. Correlations that make electrons heavier are left out."], "caution": "Some of these results are doubtful; see the notes after them.", "values": {"plasma_frequency_eV": 3.29, "rms_fermi_velocity_1e5_m_per_s": 4.46, "resistivity_times_mean_free_path_1e-16_ohm_m2": 22.7, "lowest_plasma_frequency_eV": 2.71, "highest_plasma_frequency_eV": 4.11, "resistivity_times_mean_free_path_along_best_axis_1e-16_ohm_m2": 16.6, "resistivity_times_mean_free_path_along_worst_axis_1e-16_ohm_m2": 31.4}, "structure": {"cell": {"a": 15.626, "b": 3.858, "c": 7.116, "beta": 109.05}, "sites": [["Ca", "4i", 0.2303, 0, 0.1875], ["Ca", "4i", 0.4233, 0, 0.6178], ["Ni", "4i", 0.4158, 0, 0.0518], ["Ga", "2a", 0, 0, 0], ["Ga", "4i", 0.0997, 0, 0.7473]], "relaxed_in": "r²SCAN", "starting_structure": "a calculated one from the Alexandria database"}, "ground_state": {"method": "r²SCAN", "program": "dft", "energy_above_hull_meV_per_atom": 68, "magnetic_order": "none"}, "notes_on_the_results": {"notes": ["The plasma frequency is 4.11 eV along b, 2.88 at 25° from [10−1] and 2.71 at 18° from [101], with a root mean square of 3.29. On their own k-mesh, these sums have 0.47 states per eV and atom at the Fermi level.", "The resistivity times λ is 16.6 × 10⁻¹⁶ Ω m² along b, 25.1 at 23° from c and 31.4 at 16° from [101], with a harmonic mean of 22.7.", "A check of the slopes at some points suggests that the interpolation makes the plasma frequency about 4% too low."]}, "run_times": {"this_property": ["r²SCAN single point with band energies, 23 runs (9 atoms, 240 k-points): from 14 s (bands at 299 k-points) to 48 s (bands at 1,860 k-points) on 16 vCPUs, summing to 11 min.", "BoltzTraP2, band interpolation and Boltzmann transport, 4 runs (9 atoms, 6 bands): from 4 s (121 irreducible k-points) to 25 s (2,118 irreducible k-points) on 4 vCPUs (AMD EPYC), summing to 40 s.", "BoltzTraP2, band interpolation and Boltzmann transport, 2 runs (9 atoms, 6 bands): 81 s (6,132 irreducible k-points) and 18 min (16,748 irreducible k-points) on 32 vCPUs.", "Together these used 13 vCPU-hours."]}}